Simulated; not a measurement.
{"formula": "MnCoZn", "space_group": "I4mm", "property": "magnetic moments under pressure", "method": {"name": "r²SCAN, from cells of slightly less and more volume with the shape and atoms relaxed, at 0 K", "program": "dft", "known_error": "In our tests of r²SCAN on three strongly magnetic metals, the net moment's fall with pressure was within 12% of the measured one in two of them, but three times too small in YFe₂, and in 29 crystals whose d ln m/d ln V was 1 or more, another meta-GGA found no magnetic order in half, and typically differed by a factor of two in the rest."}, "notes": ["r²SCAN can give V, Cr or Mn moments that are too large, or that the real metal lacks, and may then make it far too soft. In one test, on ten metals in which a third or more of the atoms were of those elements and had at least 1 μB, three bulk moduli were 24 to 43% below the measured ones, and the rest within 18%.", "The remaining notes are on the crystal's structure and ground state.", "r²SCAN puts the magnetic metals Cr, Fe and Co too low in energy beside many of their compounds, so one that has been made can seem unstable, most of all where that element is among its competing phases.", "r²SCAN can give a metal moments that are too large, or that the real one lacks, and can choose the wrong order.", "r²SCAN's large moments on Mn made several metals' volumes over 5% too large in our tests."], "caution": "The crystal's structure or ground state is in some doubt; see the notes after the results.", "structure": {"cell": {"a": 2.955, "c": 8.606}, "sites": [["Mn", "2a", 0, 0, 0], ["Co", "2a", 0, 0, 0.3455], ["Zn", "2a", 0, 0, 0.6846]], "relaxed_in": "r²SCAN", "starting_structure": "a calculated one from the Alexandria database"}, "values": {"log_moment_slope_with_log_volume": 0.65, "hydrostatic_bulk_modulus_GPa": 127}, "ground_state": {"method": "r²SCAN", "program": "dft", "energy_above_hull_meV_per_atom": 45, "magnetic_order": "ferromagnetic", "kind_of_order_is_decided_in_this_method": false}, "notes_on_the_results": {"notes": ["With 2% less and more volume (steps of 0.02 in ln V), and the shape and atoms relaxed, in the same magnetic order, the pressure changes by +2.68 and −2.41 GPa, which is a bulk modulus of 127 GPa. Each 1% of volume changes a by 0.29% and c by 0.43%.", "The integral of the spin density's size, which is 1.82 μB per atom, changes by −1.29% when squeezed and by +1.32% when stretched, so d ln m/d ln V is 0.65. The net moment changes by −0.062 and +0.064 μB per formula unit.", "The remaining notes are on the crystal's structure and ground state.", "The magnetic order is undecided, since the lowest states are too close to rank with confidence."]}, "run_times": {"this_property": ["r²SCAN relaxation in a fixed cell, 7 runs (3 atoms, 6,561 k-points, spin-polarised): from 13 s (3 steps) to 30 s (4 steps) on 16 vCPUs, summing to 2.8 min."]}}